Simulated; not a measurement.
{"formula": "Sr4CoMn2O9", "space_group": "P1", "property": "piezoelectric response", "method": {"name": "r²SCAN+U (U = 2.3 eV on Co and 1.7 eV on Mn), from the Berry phases and stresses of strained cells, the Born charges and the vibrations at Γ, at 0 K, with those charges from Berry phases, and with the electronic permittivity in HSE06, in its magnetic order", "program": "dft", "known_error": "In our tests of r²SCAN on three crystals like wurtzite, d₃₃ was 2 to 20% from the measured one, and a soft crystal's coefficients, or those whose electrons' and atoms' parts largely cancel, can be much further off; none of those tests was on a magnet."}, "notes": ["Perturbation theory here doesn't take r²SCAN with spin, so the electronic permittivity, on which k² and g rest in part, is HSE06's. In our tests HSE06's electronic permittivity was 5% below the measured one in MnO, and 7 to 25% below PBEsol+U's in four oxides.", "The coefficients are the independent ones of one domain, in Voigt's notation, with x along a and y in the plane of a and b. e is for a held strain, and d for a free crystal. Both change sign in the inverted crystal.", "The remaining notes are on the crystal's structure and ground state.", "In our tests on oxides, the gap in r²SCAN with a U missed measured ones by 0.5 eV on average, and was about as often too wide as too narrow.", "r²SCAN+U can choose the wrong magnetic order, or give one to a crystal that really has none.", "With a U, an order of the d orbitals can distort a crystal far more than it really does."], "caution": "The crystal's structure or ground state is in some doubt; see the notes after the results.", "structure": {"cell": {"a": 7.796, "b": 9.582, "c": 9.584, "alpha": 60.03, "beta": 89.94, "gamma": 89.97}, "sites": [["Sr", "1a", 0, 0, 0], ["Sr", "1a", 0.0004, 0.2844, 0.3549], ["Sr", "1a", 0.2467, 0.974, 0.3633], ["Sr", "1a", 0.249, 0.6487, 0.0162], ["Sr", "1a", 0.2498, 0.3028, 0.6912], ["Sr", "1a", 0.4962, 0.3105, 0.3807], ["Sr", "1a", 0.4962, 0.9505, 0.025], ["Sr", "1a", 0.4976, 0.6658, 0.6656], ["Sr", "1a", 0.7473, 0.3346, 0.691], ["Sr", "1a", 0.7482, 0.618, 0.0471], ["Sr", "1a", 0.7499, 0.974, 0.3326], ["Sr", "1a", 0.9992, 0.6418, 0.7141], ["Co", "1a", 0.5089, 0.3069, 0.0285], ["Co", "1a", 0.746, 0.9807, 0.6897], ["Co", "1a", 0.9878, 0.637, 0.3573], ["Mn", "1a", 0.0851, 0.9755, 0.6894], ["Mn", "1a", 0.1736, 0.3095, 0.0222], ["Mn", "1a", 0.323, 0.6429, 0.3564], ["Mn", "1a", 0.4114, 0.9748, 0.6903], ["Mn", "1a", 0.6531, 0.6427, 0.3564], ["Mn", "1a", 0.8435, 0.3089, 0.0227], ["O", "1a", 0.0064, 0.4562, 0.0392], ["O", "1a", 0.0066, 0.1459, 0.17], ["O", "1a", 0.0066, 0.3251, 0.8597], ["O", "1a", 0.1857, 0.4796, 0.371], ["O", "1a", 0.1861, 0.6582, 0.504], ["O", "1a", 0.1871, 0.7914, 0.1935], ["O", "1a", 0.2479, 0.9757, 0.8414], ["O", "1a", 0.249, 0.1273, 0.5382], ["O", "1a", 0.2487, 0.824, 0.6898], ["O", "1a", 0.3098, 0.472, 0.8739], ["O", "1a", 0.3105, 0.1615, 0.0072], ["O", "1a", 0.3108, 0.2952, 0.1854], ["O", "1a", 0.49, 0.4953, 0.5197], ["O", "1a", 0.4903, 0.6258, 0.2096], ["O", "1a", 0.4902, 0.8055, 0.3403], ["O", "1a", 0.548, 0.8111, 0.8464], ["O", "1a", 0.5497, 0.1315, 0.6984], ["O", "1a", 0.5508, 0.9821, 0.5276], ["O", "1a", 0.7047, 0.2932, 0.1903], ["O", "1a", 0.7057, 0.1579, 0.0067], ["O", "1a", 0.7056, 0.4753, 0.8719], ["O", "1a", 0.7909, 0.6586, 0.5073], ["O", "1a", 0.7914, 0.7935, 0.19], ["O", "1a", 0.7919, 0.4749, 0.3724], ["O", "1a", 0.9449, 0.1382, 0.6816], ["O", "1a", 0.946, 0.8205, 0.8515], ["O", "1a", 0.9489, 0.9676, 0.5335]], "relaxed_in": "r²SCAN+U (U = 2.3 eV on Co and 1.7 eV on Mn)", "starting_structure": "a calculated one from the Materials Project"}, "values": {"largest_longitudinal_e_C_per_m2": 0.3, "largest_longitudinal_d_pC_per_N": 2.7, "largest_shear_d_pC_per_N": 6.0, "size_of_hydrostatic_d_pC_per_N": 0.1, "largest_longitudinal_g_mV_m_per_N": 16.5, "largest_thickness_coupling_k2_percent": 0.3, "largest_shear_thickness_coupling_k2_percent": 1.2, "largest_clamped_film_e31f_C_per_m2": 0.5, "largest_harvesting_figure_GPa": 1.5, "e_C_per_m2": {"e11": -0.02, "e12": 0.0, "e13": 0.0, "e14": 0.0, "e15": -0.01, "e16": 0.0, "e21": -0.01, "e22": 0.25, "e23": -0.23, "e24": -0.14, "e25": -0.24, "e26": 0.09, "e31": 0.02, "e32": 0.05, "e33": -0.03, "e34": -0.12, "e35": -0.02, "e36": 0.0}, "d_pC_per_N": {"d11": -0.1, "d12": 0.0, "d13": 0.0, "d14": -0.1, "d15": -0.1, "d16": 0.0, "d21": -0.1, "d22": 2.1, "d23": -2.0, "d24": -2.3, "d25": -4.7, "d26": 1.9, "d31": 0.1, "d32": 0.4, "d33": -0.3, "d34": -2.0, "d35": -0.5, "d36": 0.1}}, "ground_state": {"method": "r²SCAN+U", "program": "dft", "energy_above_hull_meV_per_atom": 0, "magnetic_order": "ferrimagnetic", "kind_of_order_is_decided_in_this_method": false}, "notes_on_the_results": {"notes": ["Elastic constants, with the atoms free and no field: C₁₁ = 285, C₁₂ = 60.1, C₁₃ = 59.5, C₂₂ = 201, C₂₃ = 74.6, C₃₃ = 201, C₄₄ = 63.6, C₅₅ = 56.1 and C₆₆ = 55.0 GPa, among others.", "The longitudinal e is largest in size along (x, y, z) = (0.26, 0.95, −0.18), at +0.30 C/m². Of that, +0.03 comes from the electrons with the atoms held, and +0.27 from the atoms' shifts, to which the vibration at 52 cm⁻¹ (60% Co and 32% Sr, by kinetic energy) gives +0.25.", "A plate's most nearly longitudinal thickness vibration has a coupling k² of up to 0.3%, with the plate's normal along (x, y, z) = (0.31, 0.93, −0.19). Along it, the static permittivity with the cell held is 18.0, and the stiffness against stretching is 193 GPa. A shear thickness vibration's k² is up to 1.2%, with the normal along (x, y, z) = (0.43, 0.82, 0.37). Its motion is along (x, y, z) = (−0.04, −0.40, 0.91), with an e of 0.34 C/m² in size and a stiffness at zero field of 58.6 GPa. The static permittivity along that normal is 18.1.", "In a film that its substrate holds in the plane, the transverse coefficient e₃₁,f, which is the charge on its faces for a stretch in the plane, is up to 0.50 C/m² in size, with the film's normal along (x, y, z) = (0.14, 0.98, −0.12). With that normal, e₃₁,f is −0.50 C/m² for a stretch along (x, y, z) = (0.54, 0.03, 0.84), against −0.02 for one across that. Of the −0.50, −0.04 comes from the electrons with the atoms held, and −0.46 from the atoms' shifts, to which the vibration at 52 cm⁻¹ (60% Co and 32% Sr, by kinetic energy) gives −0.37. The harvesting figure e₃₁,f²/ε is up to 1.5 GPa, with the normal along (x, y, z) = (0.16, 0.98, −0.13), where the film's relative permittivity is 18.3.", "In size, the largest longitudinal d is 2.7 pC/N, along (x, y, z) = (0.30, 0.93, −0.19). The largest voltage coefficient g of a plate with electrodes on its faces, which is d over the free crystal's permittivity, both along its normal, is 16.5 mV m/N, along (x, y, z) = (0.34, 0.92, −0.20). The largest shear coefficient of any cut is 6.0 pC/N in size, with the field along (x, y, z) = (0.38, 0.84, 0.38), and the shear in a plane that contains the field. The hydrostatic coefficient, which is the polarisation that an equal pressure on all sides gives, is 0.1 pC/N in size.", "A comparison in PBEsol, with a U of 3.32 eV on Co and 3.9 eV on Mn, on the crystal relaxed again, gave no result. One of its runs stopped before its end. That relaxation, and any run in PBEsol with phonons or Berry phases, count in this record's times, but not in its values.", "The remaining notes are on the crystal's structure and ground state.", "The crystal's structure is within 0.1 Å of space group C2.", "The crystal's relaxation began in space group P321 with 48 atoms in the primitive cell, and didn't keep that symmetry.", "The magnetic order is undecided, since the lowest states are too close to rank with confidence."]}, "run_times": {"this_property": ["r²SCAN+U finite-difference Γ-point phonons with their ground state (48 atoms, 36 k-points, spin-polarised): 6.6 h on 16 vCPUs (Intel Xeon).", "r²SCAN+U single point with Berry-phase polarisation, 302 runs (48 atoms, 36 k-points, spin-polarised): 57 s to 9.2 min each on 16 vCPUs, summing to 16 h.", "HSE06 single point (48 atoms, 8 k-points, spin-polarised): 76 min on 16 vCPUs (Intel Xeon).", "HSE06 DFPT permittivity and Born charges with their ground state (48 atoms, 8 k-points, spin-polarised): 3.3 h on 32 vCPUs (Intel Xeon).", "PBEsol+U single point, 2 runs (48 atoms, 3×3×3 k-mesh, spin-polarised): 2.2 to 2.5 min each on 16 vCPUs (Intel Xeon).", "PBEsol+U search for the lowest filling of the orbitals (48 atoms, 8 k-points, spin-polarised, light settings): 5.6 min on 16 vCPUs (Intel Xeon).", "PBEsol+U relaxation, 2 runs (48 atoms, spin-polarised): 2.2 min (64 k-points, 2 steps) and 5.3 min (3×3×3 k-mesh, 8 steps) on 16 vCPUs.", "PBEsol+U single point with band energies, 2 runs (48 atoms, 64 k-points, spin-polarised): 2.1 min (bands at 60 k-points) and 2.6 min (bands at 106 k-points) on 16 vCPUs (AMD EPYC).", "PBEsol+U DFPT Γ-point phonons, permittivity and Born charges with their ground state, unfinished (48 atoms, 36 k-points, spin-polarised): 4.9 h on 16 vCPUs (Intel Xeon).", "Together these used 574 vCPU-hours."]}}